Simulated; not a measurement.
{"fragment": "Al(CH3)3", "formula": "AlC3H9", "face": "RuAl(100)", "about": "Part of a network of reactions for the thermal atomic layer deposition of RuAl on itself. The slab was cut from the crystal at rev-vdW-DF2's lattice (a = 2.993 Å), and is 8.8 Å thick, with its lowest 57% of atoms held and Al outermost. In rev-vdW-DF2 it had the lowest surface energy of 8 endings of 5 low-index faces that aren't polar, each in its smallest cell, at chemical potentials midway between those of the film's equilibria with its two neighbouring solids. In rev-vdW-DF2's tests of this slab with Cl, CO and an adatom, a finer k-mesh than the energies' moved an energy of adsorption by up to 0.02 eV (0.9%), a wider cell (where the site was the same) by 0.02 eV (0.9%), and more held layers by 0.02 eV (1.2%), where the percentages are of those energies' mean size.", "method": "Plane-wave PAW DFT. rev-vdW-DF2 made the structures and vibrations, from starts that learned potentials proposed, and r²SCAN+rVV10, optB88-vdW and RPBE are single points on those structures. optB88-vdW is close kin to rev-vdW-DF2, so their agreement shows little, and RPBE has no dispersion, so it binds large fragments too weakly. A star marks what is adsorbed. Each fragment is alone in its cell on a clean face, where a film that grows is crowded and rough. Energies are electronic, with no zero-point energy unless they say so. The slab is Al48Ru36, with its lowest 48 atoms held, in a cell of 1.07 nm² by 30 Å, with a dipole correction. Its k-mesh is 2×2 shifted for structures and 3×3 for energies, which are extrapolated from a Gaussian smearing of 0.2 eV. Each energy had a search for lower electronic states. rev-vdW-DF2's also tested for a magnet, and the other methods have spin only where it found one. Free molecules and solids were relaxed in rev-vdW-DF2 too, in cells and meshes of their own, and each method has one cutoff for them and the slab. Atoms count as bonded within 1.22 times the sum of their covalent radii plus 0.1 Å, and hollows of different stacking aren't told apart. Wavenumbers are with the slab held still, so by the reduced mass the stretch of a bond to one of its atoms is too low, by up to about half where that atom is much the lighter.", "search": "The learned potential PET-MAD relaxed 56 starts, which were made by bringing the free molecule down onto the face, and as that could put its centre on the slab, 48 more that were docked. It then tried 32 changes to the lowest. Another learned potential relaxed 96 more starts. DFT relaxed 4 of the proposed structures.", "known_errors": ["Against 9 binding energies of H, O and small molecules on Ru, Rh and Ir, derived from measurements, the mean absolute error was 0.33 eV (29% of the mean size) in rev-vdW-DF2, 0.49 (43%) in r²SCAN+rVV10, 0.33 (29%) in optB88-vdW and 0.29 (25%) in RPBE. In rev-vdW-DF2, all of them were too strong. RPBE's error is mostly that of NH₃ and two alkanes, which it binds too weakly or not at all. In rev-vdW-DF2, 7 differences between them of over 0.2 eV (0.61 on average) were 25% off, and 100% had the right sign. So rev-vdW-DF2 missed our pass mark (0.2 eV and 25%, with differences under 50% off and 85% right in sign). Trends between faces are barely tested. No measured case had a halogen, a precursor or a large ligand, or was on Mo or a compound.", "In all 26 whole reactions that were checked against tabulated enthalpies (of metal halides, carbonyls and RuO₄), all four methods put the way from the gaseous precursor to the film too far uphill, by a mean 1.6 to 1.9 eV a molecule (47% to 57% of the mean size). Their spread doesn't show this error, and how it's shared among the steps is unknown.", "A random 75 early fragments were searched again, about three times as hard and from another seed. In rev-vdW-DF2 that found a state over 0.1 eV lower (3% of a mean formation energy) in 6 of them, by at most 0.8 eV. The larger ones among them had had about 50 to 65 starts on PET-MAD, where later ones have 112."], "adsorption_energy_eV": {"reaction": "Al(CH3)3(g) → Al(CH3)3*", "rev-vdW-DF2": -1.49, "r²SCAN+rVV10": -1.71, "optB88-vdW": -1.47, "RPBE": -0.55, "range": "1.16 eV, 89% of their mean size (0.24 eV without RPBE)", "signs": "agree"}, "formation_energy_eV": {"reaction": "Al(solid) + 3 CH4(g) → Al(CH3)3* + 1.5 H2(g)", "rev-vdW-DF2": 0.52, "r²SCAN+rVV10": 0.47, "optB88-vdW": 0.35, "RPBE": 1.56, "range": "1.21 eV, 167% of their mean size (0.17 eV without RPBE)", "signs": "agree"}, "desorption": {"about": "Whole, by detailed balance with an ideal gas, assuming that every collision sticks with no barrier, on 15 sites a nm². It may react sooner. The adsorbate's atoms vibrate harmonically on a rigid slab, with imaginary modes and those under 50 cm⁻¹ raised to that, which understates the entropy of what is loosely bound.", "°C": [200, 300, 400], "rev-vdW-DF2_zero_point_change_on_adsorbing_eV": 0.05, "free_energy_of_adsorption_at_10_Pa_eV": {"rev-vdW-DF2": [-0.02, 0.27, 0.56], "r²SCAN+rVV10": [-0.24, 0.05, 0.34], "optB88-vdW": [-0.01, 0.29, 0.58]}, "log10_rate_constant_per_s": {"rev-vdW-DF2": [3.7, 6.3, 8.1], "r²SCAN+rVV10": [1.4, 4.4, 6.5], "optB88-vdW": [3.9, 6.5, 8.3], "range": [2.5, 2.1, 1.8]}, "unbound_at_this_structure_or_too_weakly_bound_for_a_rate_in": ["RPBE"]}, "in_rev-vdW-DF2": {"bonded": "Al to 4 Al and 1 Ru; C to 1 Al (×2)", "bonds_to_the_slab_Å": {"Al1–Al(s)": [2.6, 2.6, 2.98, 2.98], "Al1–Ru(s)": [2.65], "C6–Al(s)": [2.27], "C10–Al(s)": [2.27]}, "own_bonds_Å": {"Al1–C2": 1.99, "Al1–C6": 2.13, "Al1–C10": 2.13}, "bader_charge_e": -0.35, "bader_charges_e": {"Al1": 2.12, "C2": -0.69, "C6": -0.86, "C10": -0.86}, "work_function_eV": {"clean": 3.36, "with_it": 3.38}, "d_band_centre_of_the_bonded_atoms_when_clean_eV": -1.24, "largest_move_of_a_slab_atom_Å": 0.35, "wavenumbers_cm-1": "72 96 101 153 156 171 175 186 214 237 253 309 422 430 521 560 595 612 661 664 667 1180 1195 1218 1380 1383 1385 1396 1398 1401 2898 2901 2902 2949 2956 2963 2974 2997 3002", "structure_Å": "Al1 0.00 0.00 1.73; C2 1.23 -0.83 3.06; H3 1.28 -1.93 2.97; H4 2.27 -0.46 2.97; H5 0.89 -0.60 4.09; C6 -1.88 -0.73 2.43; H7 -1.59 -1.72 2.83; H8 -2.95 -0.83 2.16; H9 -1.90 -0.02 3.27; C10 -0.05 2.02 2.43; H11 -0.37 3.04 2.16; H12 -0.72 1.77 3.27; H13 0.97 2.13 2.83; Ru(s) 0.21 -0.14 -0.91; Al(s) 2.41 0.28 0.00; Al(s) -1.99 -0.60 0.17; Al(s) 0.67 -2.33 0.00; Al(s) -0.21 2.07 0.17"}, "run_times": ["a search for a fragment's poses with the learned potential PET-MAD (97 atoms): 335 s on 16 vCPUs (AMD EPYC).", "relaxations with a learned potential, and not DFT (97 atoms): 21 s on one shared H100.", "rev-vdW-DF2 relaxation of a slab, 5 runs (84 to 97 atoms): 28 to 263 s each on 16 vCPUs (AMD EPYC).", "rev-vdW-DF2 single point on a slab, with a search for lower electronic states, 3 runs (84 to 97 atoms): 17 to 313 s each on 16 vCPUs (AMD EPYC).", "r²SCAN+rVV10 single point on a slab, with a search for lower electronic states, 2 runs (84 to 97 atoms): 123 to 254 s each on 16 vCPUs (AMD EPYC).", "optB88-vdW single point on a slab, with a search for lower electronic states, 2 runs (84 to 97 atoms): 51 to 52 s each on 16 vCPUs (AMD EPYC).", "RPBE single point on a slab, with a search for lower electronic states, 2 runs (84 to 97 atoms): 26 to 42 s each on 16 vCPUs (AMD EPYC).", "rev-vdW-DF2 force constants of an adsorbate by finite differences in the DFT code, 3 runs (97 atoms): 412 to 584 s each on 16 vCPUs (AMD EPYC)."]}